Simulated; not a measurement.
{"property": "binding energies and charge levels of a defect pair", "host": "4H-SiC", "formula": "SiC", "space_group": "P6_3mc", "defect": "B on a site of C next to Be on a site of Si", "symbol": "B_C–Be_Si", "method": "The defects' values and the gaps are calculated by DFT, and not measured. The main ones are the hybrid HSE06's, with r²SCAN's beside them where those were obtained. The program is the DFT code, a plane-wave PAW code, at 420 eV, with one mean-value k-point in each supercell. In every functional the cell is held at r²SCAN's lattice, and the host's sites and the distances between them are r²SCAN's. At each charge r²SCAN relaxed many starts in the small cell (sites, bonds made or broken, spins and random moves), and the best of those in the main cell. HSE06 then relaxed the best few at the charges that might be stable, with further starts where a carrier might settle on one atom. In the main cell the lowest states' energies add r²SCAN's change from that k-point to a 2×2×2 mesh. Charged cells have Kumagai and Oba's correction (Phys. Rev. B 89, 195205), by our own code, with the static permittivity. Band edges are the perfect crystal's in the same functional, a hybrid's from a coarse mesh plus r²SCAN's change to a fine one, and they aren't shifted to the measured gap. As a check of the size, r²SCAN's lowest structures were relaxed again in the large cell. There is no spin–orbit coupling, dispersion term or vibrational energy. Each run's spin is collinear and fixed. Open shells with no net spin were tried only on dangling bonds in a covalent crystal, or where some moments had turned over by themselves. Holes on separate anions were mostly tried only with parallel spins, so their net spin is undecided.", "known_error": "Against 60 measured levels of pairs, most of them in Si and none a deep one in an oxide, this method's HSE06 missed by 0.09 eV on average and by at most 0.42, so close levels or spins may be in the wrong order, and 14 of the 60 came out metastable or at or beyond a band's edge. Against 18 measured binding energies HSE06 missed by 0.21 eV on average and by at most 0.74, nearly always binding too strongly. Other functionals' values weren't checked against measurements. Levels in wide-gap oxides and nitrides are probably less sure, since they move with the share of exact exchange. The large cell moved about 95% of r²SCAN's levels and bindings by 0.09 eV or less, though it tends to move a layered host's further. Searching 61 defects again, with three times the random moves, found a lower state in HSE06 for 5 of them, by 0.2 to 0.5 eV, and at 7 of 183 stable charges.", "definitions": "The two parts are nearest neighbours of their kinds of site, except where an atom has left its site and joins them, and an interstitial lies beside its partner or on an atom beside it. A binding energy is the separate parts' energy less the pair's, so it's positive where they attract. At a fixed charge the parts share it in the cheapest way that their counted states allow, which may leave a hole (h⁺) or an electron (e⁻) to the crystal. At a given Fermi level each has its own stable charge, and electrons come and go at that level. A neutral defect is the lowest of its neutral state and its charged ones with their carriers given to the crystal, at the band's edge or self-trapped. Each charge has the lowest sites, shape and spin that were found for it, so a level may join states on unlike sites. Levels are thermodynamic. Stable charges, structures and unlabelled values are HSE06's. A level at or just beyond an edge is of a localised state, and may lie inside the real gap, above all where HSE06's is too narrow. Another functional's values are for the same charges, from its own valence band, and may lie outside its own gap. They're left out where no such state was obtained in it, or its lowest isn't counted. A state isn't counted if a carrier has over 30% of its weight spread on the far half of the atoms, so shallow, hydrogen-like levels are missing, and such a donor or acceptor shows as charged across the gap. Nor is one in which the host breaks down at an extreme charge, by joining its anions with more holes than the parts bring or by further atoms leaving their sites, though most that have a milder charge's shape do count, as do most pairs with v_O at +2. Such states weren't searched in full. A state's energy is its cell's less the perfect cell's, with its electrons exchanged at the valence band's top and no reservoir for its atoms. Its nearest atoms are in Å from its middle. An atom's moment is the spin in its share of the cell, which can be a neighbour's dangling bond's. A small v is a vacancy.", "notes_with_values_in_HSE06_unless_they_name_another_method": ["Some of these results are doubtful; see the notes after them."], "band_gap_eV": {"HSE06": 3.14, "r2SCAN": 2.6}, "binding_energies": {"at_fixed_charge": [{"reaction": "B_C(+1) + Be_Si(0) + 2 h⁺ → B_C–Be_Si(+3)", "doubt": "Undecided, since in HSE06 it would move by +0.7 eV with the rearranged states that aren't counted.", "binding_eV": {"HSE06": 3.37}}, {"reaction": "B_C(+1) + Be_Si(0) + h⁺ → B_C–Be_Si(+2)", "binding_eV": {"HSE06": 3.08}}, {"reaction": "B_C(0) + Be_Si(-1) → B_C–Be_Si(-1)", "binding_eV": {"HSE06": 1.71, "r2SCAN": 1.45, "r2SCAN_in_the_large_cell": 1.49}}, {"reaction": "B_C(-1) + Be_Si(-1) → B_C–Be_Si(-2)", "binding_eV": {"HSE06": 0.23, "r2SCAN": 0.18, "r2SCAN_in_the_large_cell": 0.2}}, {"reaction": "B_C(-1) + Be_Si(-2) → B_C–Be_Si(-3)", "binding_eV": {"HSE06": -1.65, "r2SCAN": -1.64, "r2SCAN_in_the_large_cell": -1.62}}], "by_fermi_level_in_HSE06": [{"fermi_level": "the valence band's top", "reaction": "B_C(+1) + Be_Si(0) → B_C–Be_Si(+3) + 2 e⁻", "doubt": "Undecided, since in HSE06 it would move by +0.7 eV with the rearranged states that aren't counted.", "binding_eV": {"HSE06": 3.37}}, {"fermi_level": "mid-gap", "reaction": "B_C(-1) + Be_Si(-2) → B_C–Be_Si(-1) + 2 e⁻", "binding_eV": {"HSE06": 0.29}}, {"fermi_level": "the conduction band's bottom", "reaction": "B_C(-1) + Be_Si(-2) → B_C–Be_Si(-3)", "binding_eV": {"HSE06": -1.65}}], "between_neutral_defects_in_HSE06": {"binding_eV": {"HSE06": 1.71}, "with_their_carriers_in_the_crystal": []}, "further_apart_in_r2SCAN": {"charge": -3, "about": "Some pairings beyond nearest neighbours, on the nearest pair's kinds of site, each relaxed once at its spin, with no search. A negative energy means that it's bound more strongly.", "pairings": [{"sites_apart_Å": 3.61, "energy_above_the_nearest_pair_eV": {"r2SCAN": -0.92}}]}}, "stable_charges_in_HSE06": [3, 2, -1, -2, -3], "charge_transition_levels": [{"transition": "(+3/+2)", "above_valence_band_eV": {"HSE06": 0.29, "r2SCAN": -0.17, "r2SCAN_in_the_large_cell": -0.14}, "below_conduction_band_in_HSE06_eV": 2.85}, {"transition": "(+2/-1)", "above_valence_band_eV": {"HSE06": 0.61, "r2SCAN": 0.2, "r2SCAN_in_the_large_cell": 0.2}, "below_conduction_band_in_HSE06_eV": 2.53}, {"transition": "(-1/-2)", "above_valence_band_eV": {"HSE06": 2.07, "r2SCAN": 1.61, "r2SCAN_in_the_large_cell": 1.6}, "below_conduction_band_in_HSE06_eV": 1.07}, {"transition": "(-2/-3)", "above_valence_band_eV": {"HSE06": 3.01, "r2SCAN": 2.65, "r2SCAN_in_the_large_cell": 2.62}, "below_conduction_band_in_HSE06_eV": 0.13}], "levels_of_metastable_charges_between": [{"transition": "(+2/+1)", "above_valence_band_eV": {"HSE06": 1.0, "r2SCAN": 0.52}, "below_conduction_band_in_HSE06_eV": 2.14}, {"transition": "(+1/0)", "above_valence_band_eV": {"HSE06": 0.46, "r2SCAN": -0.14}, "below_conduction_band_in_HSE06_eV": 2.68}, {"transition": "(0/-1)", "above_valence_band_eV": {"HSE06": 0.35, "r2SCAN": 0.21}, "below_conduction_band_in_HSE06_eV": 2.79}], "parts_alone": {"B_C": {"stable_charges_in_HSE06": [1, 0, -1], "charge_transition_levels": [{"transition": "(+1/0)", "above_valence_band_eV": {"HSE06": 0.09, "r2SCAN": -0.1, "r2SCAN_in_the_large_cell": -0.04}, "below_conduction_band_in_HSE06_eV": 3.05}, {"transition": "(0/-1)", "above_valence_band_eV": {"HSE06": 0.6, "r2SCAN": 0.34, "r2SCAN_in_the_large_cell": 0.31}, "below_conduction_band_in_HSE06_eV": 2.54}]}, "Be_Si": {"stable_charges_in_HSE06": [0, -1, -2], "charge_transition_levels": [{"transition": "(0/-1)", "above_valence_band_eV": {"HSE06": 0.35, "r2SCAN": 0.15, "r2SCAN_in_the_large_cell": 0.17}, "below_conduction_band_in_HSE06_eV": 2.79}, {"transition": "(-1/-2)", "above_valence_band_eV": {"HSE06": 1.13, "r2SCAN": 0.82, "r2SCAN_in_the_large_cell": 0.81}, "below_conduction_band_in_HSE06_eV": 2.01}]}}, "states": [{"method": "HSE06, with r²SCAN's change to the finer mesh in its energy", "charge": 4, "stable_for_fermi_levels_eV": null, "net_spin_μB": 1, "structure": "One B lies between the sites, with 3 C at 1.61 to 1.65 Å, 1 Be at 1.79 Å and 2 Si at 2.16 Å. One Be lies 0.56 Å from a 4-fold site of Si, with 3 C at 1.64 to 1.86 Å and 1 B at 1.79 Å. A 4-fold site of C is empty, 2.30 Å from the B and 2.38 Å from the Be. Those two atoms are 1.79 Å apart. Its largest moments, in μB, are 0.22 on Si, 0.13 on Si and 0.13 on Si.", "energy_eV": {"HSE06": 643.027}, "of_which_Kumagai_Oba_correction_eV": 2.213}, {"method": "HSE06, with r²SCAN's change to the finer mesh in its energy", "charge": 3, "stable_for_fermi_levels_eV": [0.0, 0.29], "net_spin_μB": 0, "structure": "One B lies between the sites, with 3 C at 1.63 Å, 1 Be at 1.79 Å and 2 Si at 2.15 Å. One Be lies 0.53 Å from a 4-fold site of Si, with 3 C at 1.64 to 1.86 Å and 1 B at 1.79 Å. A 4-fold site of C is empty, 2.28 Å from the B and 2.35 Å from the Be. Those two atoms are 1.79 Å apart.", "energy_eV": {"HSE06": 642.02}, "of_which_Kumagai_Oba_correction_eV": 1.228, "nearest_atoms": ["B -0.64 -0.37 -0.85", "Be -0.59 -0.34 0.94", "C -1.74 0.61 -0.16", "C -0.33 -0.19 -2.44", "C -0.34 -1.82 -0.16", "C -0.31 -0.18 2.55", "Si 1.31 0.76 -1.93", "Si 1.26 2.60 0.56", "Si 2.88 -0.21 0.56", "Si -0.30 -2.10 -2.07", "Si -1.97 0.79 -2.07", "Si -1.85 -1.07 3.10"]}, {"method": "HSE06, with r²SCAN's change to the finer mesh in its energy", "charge": 2, "stable_for_fermi_levels_eV": [0.29, 0.61], "net_spin_μB": 1, "structure": "One B lies 0.60 Å from a 4-fold site of Si, with 3 C at 1.61 to 1.69 Å and 1 Be at 1.85 Å. One Be lies 0.88 Å from a 4-fold site of C, with 1 B at 1.85 Å, 1 C at 1.96 Å and 2 Si at 2.13 to 2.53 Å. Those two atoms are 1.85 Å apart. Its largest moments, in μB, are 0.28 on Be and 0.18 on Si.", "energy_eV": {"HSE06": 642.312}, "of_which_Kumagai_Oba_correction_eV": 0.497, "nearest_atoms": ["B -0.25 0.18 -0.87", "Be 0.25 -0.18 0.87", "C -0.17 1.78 -0.95", "C -1.60 -0.70 -0.95", "C 1.21 -0.67 -0.77", "Si 1.61 -0.89 2.35", "Si -1.77 -0.78 2.27", "Si -0.17 1.96 2.27", "Si -0.16 1.89 -2.86", "Si -1.69 -0.77 -2.87"], "next_state_found": {"method": "HSE06", "higher_by_eV": {"HSE06": 0.44}, "net_spin_μB": 1, "structure": "One B lies 0.93 Å from a 4-fold site of Si, with 2 C at 1.64 Å, 1 Be at 1.83 Å and 1 Si at 2.24 Å. One Be lies between the sites, with 4 C at 1.70 to 1.96 Å, 1 B at 1.83 Å and 3 Si at 2.24 to 2.39 Å. A 4-fold site of C is empty, 1.77 Å from the B and 3.02 Å from the Be. Those two atoms are 1.83 Å apart. Its largest moments, in μB, are 0.21 on B, 0.17 on Si and 0.16 on Si."}}, {"method": "HSE06, with r²SCAN's change to the finer mesh in its energy", "charge": 1, "stable_for_fermi_levels_eV": null, "net_spin_μB": 0, "structure": "One B lies between the sites, with 2 C at 1.66 Å, 1 Be at 1.84 Å and 1 Si at 2.13 Å. One Be lies between the sites, with 4 C at 1.70 to 2.03 Å, 1 B at 1.84 Å and 3 Si at 2.27 to 2.42 Å. A 4-fold site of Si is empty, 1.01 Å from the B and 1.08 Å from the Be. A 4-fold site of C is empty, 1.80 Å from the B and 2.95 Å from the Be. The two empty sites are 1.89 Å apart. Those two atoms are 1.84 Å apart.", "energy_eV": {"HSE06": 643.314}, "of_which_Kumagai_Oba_correction_eV": 0.093}, {"method": "HSE06, with r²SCAN's change to the finer mesh in its energy", "charge": 0, "stable_for_fermi_levels_eV": null, "net_spin_μB": 1, "structure": "One B lies on a 4-fold site of C, with 3 Si at 1.93 to 1.99 Å and 1 Be at 2.44 Å. One Be lies 0.40 Å from a 4-fold site of Si, with 3 C at 1.77 to 1.82 Å. Those two atoms are 2.44 Å apart. Its largest moments, in μB, are 0.22 on B.", "energy_eV": {"HSE06": 643.777}, "of_which_Kumagai_Oba_correction_eV": 0}, {"method": "HSE06, with r²SCAN's change to the finer mesh in its energy", "charge": -1, "stable_for_fermi_levels_eV": [0.61, 2.07], "net_spin_μB": 0, "structure": "One B lies on a 4-fold site of C, with 3 Si at 1.92 Å and 1 Be at 2.50 Å. One Be lies 0.40 Å from a 4-fold site of Si, with 3 C at 1.79 to 1.80 Å. Those two atoms are 2.50 Å apart.", "energy_eV": {"HSE06": 644.131}, "of_which_Kumagai_Oba_correction_eV": 0.237, "nearest_atoms": ["B 0.00 -1.18 -0.42", "Be 0.00 1.18 0.42", "C 1.54 1.68 -0.35", "C -1.54 1.67 -0.35", "C 0.00 0.81 2.18", "Si -1.63 -1.87 0.33", "Si 1.63 -1.86 0.34", "Si 0.00 -0.94 -2.33"], "next_state_found": {"method": "HSE06, with r²SCAN's change to the finer mesh in its energy", "higher_by_eV": {"HSE06": 0.12}, "net_spin_μB": 0, "structure": "One Be lies 0.44 Å from a 4-fold site of Si, with 3 C at 1.80 Å. One B lies on a 4-fold site of C, with 3 Si at 1.92 Å. Those two atoms are 2.53 Å apart."}}, {"method": "HSE06, with r²SCAN's change to the finer mesh in its energy", "charge": -2, "stable_for_fermi_levels_eV": [2.07, 3.01], "net_spin_μB": 1, "structure": "One B lies on a 4-fold site of C, with 3 Si at 1.91 Å and 1 Be at 2.13 Å. One Be lies on a 4-fold site of Si, with 3 C at 1.84 to 1.85 Å and 1 B at 2.13 Å. Those two atoms are 2.13 Å apart. Its largest moments, in μB, are 0.49 on B and 0.17 on Be.", "energy_eV": {"HSE06": 646.2}, "of_which_Kumagai_Oba_correction_eV": 0.815, "nearest_atoms": ["B 0.00 -1.00 -0.36", "Be 0.00 1.00 0.36", "C -1.55 1.70 -0.35", "C 1.55 1.70 -0.35", "C 0.00 0.81 2.20", "Si -1.58 -1.85 0.30", "Si 1.57 -1.85 0.31", "Si 0.00 -0.94 -2.27"], "next_state_found": {"method": "HSE06, with r²SCAN's change to the finer mesh in its energy", "higher_by_eV": {"HSE06": 0.08}, "net_spin_μB": 1, "structure": "One B lies on a 4-fold site of C, with 3 Si at 1.90 Å and 1 Be at 2.16 Å. One Be lies on a 4-fold site of Si, with 3 C at 1.84 Å and 1 B at 2.16 Å. Those two atoms are 2.16 Å apart. Its largest moments, in μB, are 0.49 on B and 0.17 on Be."}}, {"method": "HSE06, with r²SCAN's change to the finer mesh in its energy", "charge": -3, "stable_for_fermi_levels_eV": [3.01, 3.14], "net_spin_μB": 0, "structure": "One B lies on a 4-fold site of C, with 3 Si at 1.88 Å and 1 Be at 1.91 Å. One Be lies on a 4-fold site of Si, with 3 C at 1.90 to 1.91 Å and 1 B at 1.91 Å. Those two atoms are 1.91 Å apart.", "energy_eV": {"HSE06": 649.206}, "of_which_Kumagai_Oba_correction_eV": 1.738, "nearest_atoms": ["B 0.00 -0.90 -0.32", "Be 0.00 0.90 0.32", "Si 1.52 -1.82 0.28", "Si -1.52 -1.82 0.28", "Si 0.00 -0.94 -2.20", "C -1.57 1.75 -0.35", "C 1.57 1.75 -0.35", "C 0.00 0.85 2.23"], "next_state_found": {"method": "HSE06, with r²SCAN's change to the finer mesh in its energy", "higher_by_eV": {"HSE06": 0.03}, "net_spin_μB": 0, "structure": "One B lies on a 4-fold site of C, with 3 Si at 1.87 to 1.88 Å and 1 Be at 1.92 Å. One Be lies on a 4-fold site of Si, with 3 C at 1.91 Å and 1 B at 1.92 Å. Those two atoms are 1.92 Å apart."}}], "search": {"charges_tried": [-5, -4, -3, -2, -1, 0, 1, 2, 3, 4, 5], "r2SCAN_relaxations_in_the_small_cell": 557, "r2SCAN_relaxations_in_the_main_cell": 66, "HSE06_relaxations": 30}, "host_crystal": {"lattice": "relaxed in r²SCAN", "primitive_cell_Å": ["3.0775 0.0000 0.0000", "-1.5388 2.6652 0.0000", "0.0000 0.0000 10.0765"], "atoms_Å": ["Si 0.0000 0.0000 10.0762", "Si 0.0000 0.0000 5.0380", "Si 0.0000 1.7768 2.5194", "Si 1.5388 0.8884 7.5577", "C 0.0000 0.0000 1.8885", "C 0.0000 0.0000 6.9268", "C 0.0000 1.7768 4.4143", "C 1.5388 0.8884 9.4526"], "static_permittivity_in_r2SCAN_xx_yy_zz": [9.7, 9.7, 10.4], "supercells": {"small": {"atoms": 96, "nearest_image_Å": 10.7}, "main": {"atoms": 160, "nearest_image_Å": 12.3, "matrix": [[0, 4, 0], [2, -1, -1], [-5, -2, 0]], "k_point": [0.188, 0.145, 0.25]}, "large": {"atoms": 320, "nearest_image_Å": 15.9}}}, "notes_on_the_results": {"notes_with_values_in_HSE06_unless_they_name_another_method": ["B_C–Be_Si(+3) is metastable: in r²SCAN the same atoms are 1.44 eV lower as another defect, which isn't counted and wasn't itself searched. There: One B lies 0.44 Å from a 4-fold site of Si, with 3 C at 1.62 to 1.69 Å. One Be lies between the sites, with 3 C at 1.79 to 1.87 Å and 5 Si at 2.28 to 2.39 Å. A 4-fold site of C is empty, 2.33 Å from the B and 1.78 Å from the Be. Those two atoms are 2.39 Å apart.", "B_C–Be_Si(+3) is metastable: in HSE06 the same atoms are 0.69 eV lower as another defect, which isn't counted and wasn't itself searched. There: One B lies 0.49 Å from a 4-fold site of Si, with 3 C at 1.60 to 1.65 Å and 1 Be at 2.06 Å. One Be lies between the sites, with 1 B at 2.06 Å, 4 C at 2.11 to 2.19 Å and 5 Si at 2.32 to 2.73 Å. A 4-fold site of C is empty, 2.38 Å from the B and 1.57 Å from the Be. Those two atoms are 2.06 Å apart.", "B_C–Be_Si(+2) is metastable: in r²SCAN the same atoms are 0.54 eV lower as another defect, which isn't counted and wasn't itself searched. There: One B lies 0.45 Å from a 4-fold site of Si, with 3 C at 1.62 to 1.69 Å. One Be lies between the sites, with 3 C at 1.81 to 1.87 Å and 5 Si at 2.22 to 2.35 Å. A 4-fold site of C is empty, 2.33 Å from the B and 1.82 Å from the Be. Those two atoms are 2.42 Å apart. Its largest moments, in μB, are 0.42 on Si and 0.10 on Be.", "B_C–Be_Si(+2) has rearranged so that the B lies 0.60 Å from a site of Si, so its binding and levels aren't those of a plain pair on nearest sites.", "In r²SCAN, at some Fermi levels, the atoms of B_C–Be_Si are lower as another defect of charge +3, which isn't counted. There: One B lies 0.44 Å from a 4-fold site of Si, with 3 C at 1.62 to 1.69 Å. One Be lies between the sites, with 3 C at 1.79 to 1.87 Å and 5 Si at 2.28 to 2.39 Å. A 4-fold site of C is empty, 2.33 Å from the B and 1.78 Å from the Be. Those two atoms are 2.39 Å apart.", "Be_Si(0) has another spin within 0.1 eV, so its spin is undecided."]}, "run_times": ["search of many r²SCAN relaxations, four at a time, in the small cell, 15 runs (96 atoms): 284 to 1,365 s each on 16 vCPUs (AMD EPYC).", "r²SCAN relaxation, in the main cell, 68 runs: 27 to 339 s each on 8 vCPUs (AMD EPYC, Intel Xeon).", "HSE06 band edges, in the primitive cell (8 atoms): 8 s on 32 vCPUs (AMD EPYC).", "r²SCAN band edges, in the primitive cell, 2 runs (8 atoms): 6 to 10 s each on 32 vCPUs (AMD EPYC).", "HSE06 relaxation, in the main cell, 31 runs: 5 to 11 s each on one H100.", "r²SCAN single point, in the main cell on 2×2×2 k-points, 37 runs: 24 to 92 s each on 16 vCPUs (AMD EPYC, Intel Xeon).", "r²SCAN single point, in the main cell, 16 runs: 16 to 47 s each on 8 vCPUs (AMD EPYC).", "r²SCAN relaxation, in the large cell: 31 s on 32 vCPUs (AMD EPYC).", "r²SCAN relaxation, in the large cell, 5 runs: 5 to 7 s each on one H100."]}